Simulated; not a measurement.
{"material": "amorphous La₂O₃", "defect": "interstitial C", "method": "These results are calculated by density functional theory, in the hybrid HSE06 unless a key names another functional. The film is modelled by 6 periodic cells, with no surface, which were chosen from 9 for a low energy and a wide gap. First the learned potential PET-MAD-S 1.6 quenched them from the melt at about 400 K/ps, with springs to keep hot anions from pairing. r²SCAN then aged each by keeping whichever of over 100 local disturbances lowered it, and r²SCAN+rVV10 relaxed it to zero stress. Plain r²SCAN then relaxed its atoms once more. Each site is a random hollow of a cell. The film only relaxes about the defect, and isn't melted or annealed with it, so an impurity that was there during growth may be bonded otherwise. The search can move the defect by a bond or more, and to another place at each charge. Our plane-wave PAW DFT code relaxed each charge at fixed volume and spin, first in r²SCAN (500 eV) from distorted starts and from the neighbouring charges' structures, and then in HSE06 (450 eV) from the best of those, at Γ. Spin–orbit coupling and zero-point motion are left out. Charged cells have Kumagai and Oba's correction, and vertical levels that of Gake et al., both in our own code, with the film's dielectric constants from perturbation theory in r²SCAN, at Γ in one to three of its cells.", "known_error": "In our tests, mostly on vacancies, H and main-group guests in oxides and nitrides, a site's thermodynamic level in HSE06 moved by 0.05 eV in VASP at the same structures (root mean square), by 0.2 in a cell four times as large, and by 0.2 with 60% more starts, which moved a mean of six sites by 0.1. Most hardly moved, and a few by 1 eV or more. Those starts moved HSE06's vertical levels by 0.4 eV, and formation energies in both HSE06 and r²SCAN by 0.2, apart from two sites in Si₃N₄. Where we compared them, HSE06's gaps of such cells lay from about 1.5 eV under measured ones (SiO₂ and AlN) to about 1 over (Nb₂O₅), so whether a level near an edge is in a real film's gap isn't settled.", "check_against_measurements": "In HSE06, eleven vertical levels in amorphous oxides were 0.9 eV from measured absorption, photoemission and detrapping energies (root mean square), which misses our bar of 0.6, though an absorption also has the attraction that these leave out. The error in a change was 1.2 eV, against 2.1 for predicting none. HSE06's thermodynamic levels in two silicate glasses failed against redox potentials in melts: under 80% of pairs were in order, and changes were worse than predicting none. A melt compensates each charge and these cells don't, and the errors follow the defect's charge, by about 1 eV for each unit.", "warnings": [], "definitions": "A level is the Fermi level at which two relaxed charges are equal in energy, whatever barrier lies between them. A vertical level keeps the atoms of its first charge, and has no attraction between electron and hole. Each method's edges are its own highest filled and lowest empty levels of the same cell with nothing added. They can be tail states, and they and the film's own traps can lie on the miscoordinated atoms that a fast quench leaves. U is the level at which a charge gains an electron less that at which it loses one. It is given only at sites where every carrier is on or beside the defect, and the spin on the C changes in both steps with no bond between anions made or broken, so its mean needn't be the difference of the mean levels. A carrier counts as spread if under about half of it lies in a sphere of 15 atoms' volume. So small a cell can't hold a shallow, hydrogen-like state. A state with no unpaired electron is spin-restricted. Each method has its own state of each charge, which is the lowest that it found, except that one with a spread carrier has to be 0.7 eV lower to count, and one with a carrier trapped elsewhere 0.5 eV. Charges that weren't tried can be lower, as the film itself can trap further carriers. A bond is any contact within 0.45 Å of the covalent radii's sum that no third atom bridges at over 80°. Formation energies have the Fermi level at the method's own valence edge, and exchange atoms with graphite. They leave out what the glass itself gained, where undoing the defect shows a gain. If the C held all the change, its formal valence would be the charge.", "charges_tried": ["+4", "+3", "+2", "+1", "0", "−1", "−2", "−3", "−4"], "sites": 3, "further_sites_left_out_as_their_cells_began_to_crystallise_in_the_search": ["site 3 of 6", "site 4 of 6", "site 5 of 6"], "levels": [{"charges": "+4/+3", "above_valence_edge_in_hse06_ev": {"mean": 3.66, "standard_deviation": 0.17, "sites": 3}, "below_conduction_edge_in_hse06_ev": {"mean": 1.13, "standard_deviation": 0.31, "sites": 3}, "above_valence_edge_by_site_in_hse06_ev": [3.48, 3.67, 3.81], "above_valence_edge_where_all_carriers_are_on_or_beside_the_defect_in_hse06_ev": {"mean": 3.65, "standard_deviation": 0.23, "sites": 2}, "above_valence_edge_in_r2scan_ev": {"mean": 2.89, "standard_deviation": 0.28, "sites": 3}, "notes_on_hse06": ["At 1 of the 3 sites a carrier lies mainly on the film's atoms beyond the defect's first neighbours at charge +3, in a trap that the film has anyway or that the defect made."]}, {"charges": "+3/+2", "above_valence_edge_in_hse06_ev": {"mean": 2.3, "standard_deviation": 0.6, "sites": 3}, "below_conduction_edge_in_hse06_ev": {"mean": 2.49, "standard_deviation": 0.58, "sites": 3}, "above_valence_edge_by_site_in_hse06_ev": [2.0, 2.99, 1.91], "above_valence_edge_where_all_carriers_are_on_or_beside_the_defect_in_hse06_ev": {"mean": 1.95, "standard_deviation": 0.06, "sites": 2}, "above_valence_edge_in_r2scan_ev": {"mean": 1.43, "standard_deviation": 0.39, "sites": 3}, "notes_on_hse06": ["At 1 of the 3 sites a carrier lies mainly on the film's atoms beyond the defect's first neighbours at charge +3, in a trap that the film has anyway or that the defect made."]}, {"charges": "+2/+1", "above_valence_edge_in_hse06_ev": {"mean": 3.75, "standard_deviation": 0.01, "sites": 3}, "below_conduction_edge_in_hse06_ev": {"mean": 1.04, "standard_deviation": 0.14, "sites": 3}, "above_valence_edge_by_site_in_hse06_ev": [3.75, 3.77, 3.74], "above_valence_edge_in_r2scan_ev": {"mean": 2.9, "standard_deviation": 0.02, "sites": 3}}, {"charges": "+1/0", "above_valence_edge_in_hse06_ev": {"mean": 3.54, "standard_deviation": 0.18, "sites": 3}, "below_conduction_edge_in_hse06_ev": {"mean": 1.25, "standard_deviation": 0.09, "sites": 3}, "above_valence_edge_by_site_in_hse06_ev": [3.75, 3.48, 3.4], "above_valence_edge_in_r2scan_ev": {"mean": 2.72, "standard_deviation": 0.19, "sites": 3}, "notes_on_hse06": ["At all 3 sites neither charge is the lowest anywhere in the gap."]}, {"charges": "0/−1", "above_valence_edge_in_hse06_ev": {"mean": 3.31, "standard_deviation": 0.34, "sites": 3}, "below_conduction_edge_in_hse06_ev": {"mean": 1.48, "standard_deviation": 0.33, "sites": 3}, "above_valence_edge_by_site_in_hse06_ev": [3.64, 2.96, 3.32], "above_valence_edge_in_r2scan_ev": {"mean": 2.53, "standard_deviation": 0.18, "sites": 3}, "notes_on_hse06": ["At all 3 sites neither charge is the lowest anywhere in the gap."]}, {"charges": "−1/−2", "above_valence_edge_in_hse06_ev": {"mean": 3.41, "standard_deviation": 0.11, "sites": 3}, "below_conduction_edge_in_hse06_ev": {"mean": 1.38, "standard_deviation": 0.26, "sites": 3}, "above_valence_edge_by_site_in_hse06_ev": [3.32, 3.38, 3.54], "above_valence_edge_in_r2scan_ev": {"mean": 2.68, "standard_deviation": 0.12, "sites": 3}, "notes_on_hse06": ["At 2 of the 3 sites neither charge is the lowest anywhere in the gap."]}, {"charges": "−2/−3", "above_valence_edge_in_hse06_ev": {"mean": 3.54, "standard_deviation": 0.41, "sites": 3}, "below_conduction_edge_in_hse06_ev": {"mean": 1.25, "standard_deviation": 0.33, "sites": 3}, "above_valence_edge_by_site_in_hse06_ev": [4.01, 3.25, 3.35], "above_valence_edge_in_r2scan_ev": {"mean": 2.75, "standard_deviation": 0.42, "sites": 3}}, {"charges": "−3/−4", "above_valence_edge_in_hse06_ev": {"mean": 3.66, "standard_deviation": 0.13, "sites": 3}, "below_conduction_edge_in_hse06_ev": {"mean": 1.13, "standard_deviation": 0.21, "sites": 3}, "above_valence_edge_by_site_in_hse06_ev": [3.75, 3.51, 3.71], "above_valence_edge_in_r2scan_ev": {"mean": 2.95, "standard_deviation": 0.12, "sites": 3}}, {"charges": "+4/+2", "above_valence_edge_in_hse06_ev": {"mean": 2.98, "standard_deviation": 0.31, "sites": 3}, "below_conduction_edge_in_hse06_ev": {"mean": 1.81, "standard_deviation": 0.35, "sites": 3}, "above_valence_edge_by_site_in_hse06_ev": [2.74, 3.33, 2.86], "above_valence_edge_in_r2scan_ev": {"mean": 2.16, "standard_deviation": 0.31, "sites": 3}}, {"charges": "+2/0", "above_valence_edge_in_hse06_ev": {"mean": 3.65, "standard_deviation": 0.09, "sites": 3}, "below_conduction_edge_in_hse06_ev": {"mean": 1.14, "standard_deviation": 0.08, "sites": 3}, "above_valence_edge_by_site_in_hse06_ev": [3.75, 3.62, 3.57], "above_valence_edge_in_r2scan_ev": {"mean": 2.81, "standard_deviation": 0.1, "sites": 3}}, {"charges": "+1/−1", "above_valence_edge_in_hse06_ev": {"mean": 3.42, "standard_deviation": 0.25, "sites": 3}, "below_conduction_edge_in_hse06_ev": {"mean": 1.37, "standard_deviation": 0.21, "sites": 3}, "above_valence_edge_by_site_in_hse06_ev": [3.69, 3.22, 3.36], "above_valence_edge_in_r2scan_ev": {"mean": 2.63, "standard_deviation": 0.14, "sites": 3}, "notes_on_hse06": ["At all 3 sites neither charge is the lowest anywhere in the gap."]}, {"charges": "0/−2", "above_valence_edge_in_hse06_ev": {"mean": 3.36, "standard_deviation": 0.17, "sites": 3}, "below_conduction_edge_in_hse06_ev": {"mean": 1.43, "standard_deviation": 0.23, "sites": 3}, "above_valence_edge_by_site_in_hse06_ev": [3.48, 3.17, 3.43], "above_valence_edge_in_r2scan_ev": {"mean": 2.6, "standard_deviation": 0.12, "sites": 3}, "notes_on_hse06": ["At 2 of the 3 sites neither charge is the lowest anywhere in the gap."]}, {"charges": "−1/−3", "above_valence_edge_in_hse06_ev": {"mean": 3.47, "standard_deviation": 0.18, "sites": 3}, "below_conduction_edge_in_hse06_ev": {"mean": 1.32, "standard_deviation": 0.17, "sites": 3}, "above_valence_edge_by_site_in_hse06_ev": [3.67, 3.32, 3.44], "above_valence_edge_in_r2scan_ev": {"mean": 2.71, "standard_deviation": 0.19, "sites": 3}, "notes_on_hse06": ["At 1 of the 3 sites neither charge is the lowest anywhere in the gap."]}, {"charges": "−2/−4", "above_valence_edge_in_hse06_ev": {"mean": 3.6, "standard_deviation": 0.26, "sites": 3}, "below_conduction_edge_in_hse06_ev": {"mean": 1.19, "standard_deviation": 0.22, "sites": 3}, "above_valence_edge_by_site_in_hse06_ev": [3.88, 3.38, 3.53], "above_valence_edge_in_r2scan_ev": {"mean": 2.85, "standard_deviation": 0.26, "sites": 3}}, {"charges": "+2/−2", "above_valence_edge_in_hse06_ev": {"mean": 3.5, "standard_deviation": 0.11, "sites": 3}, "below_conduction_edge_in_hse06_ev": {"mean": 1.29, "standard_deviation": 0.15, "sites": 3}, "above_valence_edge_by_site_in_hse06_ev": [3.61, 3.4, 3.5], "above_valence_edge_in_r2scan_ev": {"mean": 2.71, "standard_deviation": 0.06, "sites": 3}}, {"charges": "+2/−3", "above_valence_edge_in_hse06_ev": {"mean": 3.51, "standard_deviation": 0.17, "sites": 3}, "below_conduction_edge_in_hse06_ev": {"mean": 1.28, "standard_deviation": 0.16, "sites": 3}, "above_valence_edge_by_site_in_hse06_ev": [3.69, 3.37, 3.47], "above_valence_edge_in_r2scan_ev": {"mean": 2.72, "standard_deviation": 0.13, "sites": 3}}], "vertical_levels": [{"from_charge": "+3", "to_charge": "+4", "above_valence_edge_in_hse06_ev": {"mean": 1.4, "standard_deviation": 0.21, "sites": 2}, "below_conduction_edge_in_hse06_ev": {"mean": 3.37, "standard_deviation": 0.42, "sites": 2}, "above_valence_edge_by_site_in_hse06_ev": [1.25, null, 1.55], "notes_on_hse06": ["At 1 of the 3 sites there is no value, as a carrier lay away from the defect, the orbital nearest the gap wasn't the defect's, the changed state wasn't found on it, or a calculation failed. The mean leaves such sites out."]}, {"from_charge": "+3", "to_charge": "+2", "above_valence_edge_in_hse06_ev": {"mean": 4.42, "sites": 1}, "below_conduction_edge_in_hse06_ev": {"mean": 0.5, "sites": 1}, "above_valence_edge_by_site_in_hse06_ev": [4.42, null, null], "notes_on_hse06": ["At 2 of the 3 sites there is no value, as a carrier lay away from the defect, the orbital nearest the gap wasn't the defect's, the changed state wasn't found on it, or a calculation failed. The mean leaves such sites out."]}, {"from_charge": "+2", "to_charge": "+3", "above_valence_edge_in_hse06_ev": {"mean": -0.07, "standard_deviation": 0.23, "sites": 3}, "below_conduction_edge_in_hse06_ev": {"mean": 4.86, "standard_deviation": 0.26, "sites": 3}, "above_valence_edge_by_site_in_hse06_ev": [-0.22, 0.19, -0.19], "notes_on_hse06": ["At 2 of the 3 sites it lies within the valence band."]}, {"from_charge": "+1", "to_charge": "+2", "above_valence_edge_in_hse06_ev": {"mean": 2.34, "standard_deviation": 0.14, "sites": 3}, "below_conduction_edge_in_hse06_ev": {"mean": 2.45, "standard_deviation": 0.24, "sites": 3}, "above_valence_edge_by_site_in_hse06_ev": [2.2, 2.47, 2.35]}, {"from_charge": "+1", "to_charge": "0", "above_valence_edge_in_hse06_ev": {"mean": 4.82, "standard_deviation": 0.07, "sites": 2}, "below_conduction_edge_in_hse06_ev": {"mean": -0.05, "standard_deviation": 0.28, "sites": 2}, "above_valence_edge_by_site_in_hse06_ev": [4.77, null, 4.87], "notes_on_hse06": ["At 1 of the 3 sites there is no value, as a carrier lay away from the defect, the orbital nearest the gap wasn't the defect's, the changed state wasn't found on it, or a calculation failed. The mean leaves such sites out.", "At 1 of the 3 sites it lies within the conduction band."]}, {"from_charge": "0", "to_charge": "+1", "above_valence_edge_in_hse06_ev": {"mean": 1.77, "standard_deviation": 0.78, "sites": 3}, "below_conduction_edge_in_hse06_ev": {"mean": 3.02, "standard_deviation": 0.67, "sites": 3}, "above_valence_edge_by_site_in_hse06_ev": [2.67, 1.32, 1.33]}, {"from_charge": "0", "to_charge": "−1", "above_valence_edge_in_hse06_ev": {"mean": 4.12, "standard_deviation": 0.19, "sites": 2}, "below_conduction_edge_in_hse06_ev": {"mean": 0.61, "standard_deviation": 0.33, "sites": 2}, "above_valence_edge_by_site_in_hse06_ev": [null, 3.98, 4.25], "notes_on_hse06": ["At 1 of the 3 sites there is no value, as a carrier lay away from the defect, the orbital nearest the gap wasn't the defect's, the changed state wasn't found on it, or a calculation failed. The mean leaves such sites out."]}, {"from_charge": "−1", "to_charge": "0", "above_valence_edge_in_hse06_ev": {"mean": 2.1, "standard_deviation": 0.19, "sites": 3}, "below_conduction_edge_in_hse06_ev": {"mean": 2.69, "standard_deviation": 0.33, "sites": 3}, "above_valence_edge_by_site_in_hse06_ev": [2.0, 1.98, 2.32]}, {"from_charge": "−1", "to_charge": "−2", "above_valence_edge_in_hse06_ev": {"mean": 4.41, "standard_deviation": 0.08, "sites": 3}, "below_conduction_edge_in_hse06_ev": {"mean": 0.38, "standard_deviation": 0.23, "sites": 3}, "above_valence_edge_by_site_in_hse06_ev": [4.32, 4.43, 4.48]}, {"from_charge": "−2", "to_charge": "−1", "above_valence_edge_in_hse06_ev": {"mean": 2.4, "standard_deviation": 0.17, "sites": 3}, "below_conduction_edge_in_hse06_ev": {"mean": 2.39, "standard_deviation": 0.31, "sites": 3}, "above_valence_edge_by_site_in_hse06_ev": [2.36, 2.25, 2.59]}, {"from_charge": "−3", "to_charge": "−2", "above_valence_edge_in_hse06_ev": {"mean": 2.2, "standard_deviation": 0.09, "sites": 3}, "below_conduction_edge_in_hse06_ev": {"mean": 2.59, "standard_deviation": 0.18, "sites": 3}, "above_valence_edge_by_site_in_hse06_ev": [2.27, 2.09, 2.23]}, {"from_charge": "−3", "to_charge": "−4", "above_valence_edge_in_hse06_ev": {"mean": 4.44, "standard_deviation": 0.12, "sites": 3}, "below_conduction_edge_in_hse06_ev": {"mean": 0.35, "standard_deviation": 0.22, "sites": 3}, "above_valence_edge_by_site_in_hse06_ev": [4.49, 4.31, 4.53]}, {"from_charge": "−4", "to_charge": "−3", "above_valence_edge_in_hse06_ev": {"mean": 2.84, "standard_deviation": 0.1, "sites": 3}, "below_conduction_edge_in_hse06_ev": {"mean": 1.95, "standard_deviation": 0.19, "sites": 3}, "above_valence_edge_by_site_in_hse06_ev": [2.92, 2.72, 2.88]}], "u_by_charge_in_hse06_ev": {"+3": {"mean": -1.7, "standard_deviation": 0.3, "sites": 2}, "+2": {"mean": 1.79, "standard_deviation": 0.05, "sites": 2}, "+1": {"mean": -0.21, "standard_deviation": 0.18, "sites": 3}, "0": {"mean": -0.23, "standard_deviation": 0.25, "sites": 3}, "−1": {"mean": 0.11, "standard_deviation": 0.38, "sites": 3}, "−2": {"mean": 0.12, "standard_deviation": 0.49, "sites": 3}, "−3": {"mean": 0.12, "standard_deviation": 0.34, "sites": 3}}, "states_in_hse06": [{"charge": "+4", "sites_where_it_is_the_lowest_of_the_charges_tried_somewhere_in_the_gap": 3, "sites_by_unpaired_electrons": {"0": 3}, "bonds_of_the_added_C": {"O": {"mean_number": 3.0, "mean_length_angstrom": 1.28}}, "formation_energy_in_r2scan_ev": {"mean": -6.28, "standard_deviation": 0.52, "sites": 3}}, {"charge": "+3", "sites_by_where_its_carriers_lie": {"on or beside the defect": 2, "some trapped elsewhere in the film": 1}, "sites_where_it_is_the_lowest_of_the_charges_tried_somewhere_in_the_gap": 0, "sites_by_unpaired_electrons": {"1": 3}, "sites_by_element_with_most_spin": {"C": 2, "La": 1}, "the_guests_spin_and_bonds_are_of": "the 2 of these sites with no carrier elsewhere", "spin_on_the_added_C_where_the_state_has_unpaired_electrons": {"mean": 0.52, "standard_deviation": 0.0, "sites": 2}, "bonds_of_the_added_C": {"O": {"mean_number": 3.0, "mean_length_angstrom": 1.36}, "La": {"mean_number": 0.5, "mean_length_angstrom": 2.69}}, "formation_energy_in_r2scan_ev": {"mean": -3.4, "standard_deviation": 0.29, "sites": 3}}, {"charge": "+2", "sites_by_where_its_carriers_lie": {"on or beside the defect": 3}, "sites_where_it_is_the_lowest_of_the_charges_tried_somewhere_in_the_gap": 3, "sites_by_unpaired_electrons": {"0": 3}, "bonds_of_the_added_C": {"O": {"mean_number": 2.0, "mean_length_angstrom": 1.3}, "La": {"mean_number": 0.7, "mean_length_angstrom": 2.91}}, "formation_energy_in_r2scan_ev": {"mean": -1.97, "standard_deviation": 0.1, "sites": 3}}, {"charge": "+1", "sites_by_where_its_carriers_lie": {"on or beside the defect": 3}, "sites_where_it_is_the_lowest_of_the_charges_tried_somewhere_in_the_gap": 0, "sites_by_unpaired_electrons": {"1": 3}, "sites_by_element_with_most_spin": {"C": 3}, "spin_on_the_added_C_where_the_state_has_unpaired_electrons": {"mean": 0.52, "standard_deviation": 0.01, "sites": 3}, "bonds_of_the_added_C": {"O": {"mean_number": 2.0, "mean_length_angstrom": 1.38}, "La": {"mean_number": 0.3, "mean_length_angstrom": 2.73}}, "formation_energy_in_r2scan_ev": {"mean": 0.93, "standard_deviation": 0.13, "sites": 3}}, {"charge": "0", "sites_by_where_its_carriers_lie": {"on or beside the defect": 3}, "sites_where_it_is_the_lowest_of_the_charges_tried_somewhere_in_the_gap": 0, "sites_by_unpaired_electrons": {"2": 2, "0": 1}, "sites_by_element_with_most_spin": {"C": 2}, "spin_on_the_added_C_where_the_state_has_unpaired_electrons": {"mean": 1.25, "standard_deviation": 0.02, "sites": 2}, "bonds_of_the_added_C": {"O": {"mean_number": 1.3, "mean_length_angstrom": 1.37}, "La": {"mean_number": 1.0, "mean_length_angstrom": 2.58}}, "formation_energy_in_r2scan_ev": {"mean": 3.65, "standard_deviation": 0.23, "sites": 3}}, {"charge": "−1", "sites_by_where_its_carriers_lie": {"on or beside the defect": 3}, "sites_where_it_is_the_lowest_of_the_charges_tried_somewhere_in_the_gap": 0, "sites_by_unpaired_electrons": {"1": 3}, "sites_by_element_with_most_spin": {"C": 3}, "spin_on_the_added_C_where_the_state_has_unpaired_electrons": {"mean": 0.64, "standard_deviation": 0.03, "sites": 3}, "bonds_of_the_added_C": {"La": {"mean_number": 2.3, "mean_length_angstrom": 2.56}, "O": {"mean_number": 1.0, "mean_length_angstrom": 1.38}}, "formation_energy_in_r2scan_ev": {"mean": 6.18, "standard_deviation": 0.23, "sites": 3}}, {"charge": "−2", "sites_by_where_its_carriers_lie": {"on or beside the defect": 3}, "sites_where_it_is_the_lowest_of_the_charges_tried_somewhere_in_the_gap": 1, "sites_by_unpaired_electrons": {"0": 3}, "bonds_of_the_added_C": {"La": {"mean_number": 3.0, "mean_length_angstrom": 2.5}, "O": {"mean_number": 1.0, "mean_length_angstrom": 1.48}}, "formation_energy_in_r2scan_ev": {"mean": 8.86, "standard_deviation": 0.14, "sites": 3}}, {"charge": "−3", "sites_by_where_its_carriers_lie": {"on or beside the defect": 3}, "sites_where_it_is_the_lowest_of_the_charges_tried_somewhere_in_the_gap": 2, "sites_by_unpaired_electrons": {"1": 3}, "sites_by_element_with_most_spin": {"C": 3}, "spin_on_the_added_C_where_the_state_has_unpaired_electrons": {"mean": 0.77, "standard_deviation": 0.01, "sites": 3}, "bonds_of_the_added_C": {"La": {"mean_number": 4.7, "mean_length_angstrom": 2.66}}, "formation_energy_in_r2scan_ev": {"mean": 11.61, "standard_deviation": 0.57, "sites": 3}}, {"charge": "−4", "sites_by_where_its_carriers_lie": {"on or beside the defect": 3}, "sites_where_it_is_the_lowest_of_the_charges_tried_somewhere_in_the_gap": 3, "sites_by_unpaired_electrons": {"0": 3}, "bonds_of_the_added_C": {"La": {"mean_number": 5.0, "mean_length_angstrom": 2.62}}, "formation_energy_in_r2scan_ev": {"mean": 14.56, "standard_deviation": 0.66, "sites": 3}}], "film": {"cells": 6, "atoms_in_a_cell": {"La": 42, "O": 63}, "atoms_of_all_its_cells_by_number_of_bonds_in_r2scan": {"La": {"5": 21, "6": 139, "7": 86, "8": 6}, "O": {"3": 15, "4": 277, "5": 82, "6": 4}}, "density_in_r2scan_rvv10_g_per_cm3": 6.2, "static_dielectric_constant_in_r2scan": 27.33, "electronic_dielectric_constant_in_r2scan": 4.31, "gap_in_hse06_ev": 4.76, "gap_in_r2scan_ev": 3.74, "cells_found_to_trap_one_hole_stably_with_nothing_added_in_hse06": "6 of 6", "level_of_that_hole_above_valence_edge_in_hse06_ev": {"mean": 0.87, "standard_deviation": 0.08, "sites": 6}, "cells_found_to_trap_one_electron_stably_with_nothing_added_in_hse06": "6 of 6", "level_of_that_electron_above_valence_edge_in_hse06_ev": {"mean": 4.09, "standard_deviation": 0.18, "sites": 6}}, "run_times": ["a batch of r²SCAN relaxations in our DFT code, 610 runs (105 to 106 atoms): 15 to 2,854 s each on 16 vCPUs (AMD EPYC, Intel Xeon).", "a batch of HSE06 relaxations in our DFT code, 93 runs (105 to 106 atoms): 55 to 791 s each on 16 vCPUs (AMD EPYC, Intel Xeon).", "a batch of HSE06 single points in our DFT code, 6 runs (106 atoms): 556 to 1,421 s each on 16 vCPUs (AMD EPYC)."]}